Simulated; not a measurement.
{"formula": "Ni3AuSi6", "space_group": "R-3m", "property": "surface energy and work function", "of": {"face": "(1 0 -1 1)", "termination": "half a plane of Ni, with Si at 0.23 Å, Si at 0.69 Å, Si at 1.16 Å, Ni at 1.37 Å and Au at 1.62 Å beneath it as cut"}, "method": {"name": "r²SCAN on a slab", "program": "dft", "known_error": "In our r²SCAN tests, work functions were 0.2 eV too low on average and up to 0.7 (37 faces of 16 crystals), and five elements' mean surface energies within 21% of measurement; compounds' are untested."}, "notes": ["The slab has no spin, so any moment that Ni would take up at the face is left out.", "The surface stress is rough: in our test on one face of a metal, it went from 0.8 to 1.9 N/m with the mesh and the thickness.", "The cut leaves half of one plane on each side, and a face that ends in a whole plane can have very different values.", "The cut breaks 18.9 Ni–Si (2.28 to 2.36 Å), 4.7 Au–Si (2.69 Å) and 4.7 Si–Si (2.65 Å) bonds per nm², for the two new faces together.", "The slab is bare and stoichiometric. A learned potential (PET-OMat) chose its cut and starting positions, from which r²SCAN relaxed it. A reconstruction may have been missed, and no other thickness was tried.", "The values leave out spin–orbit coupling."], "structure": {"cell": {"a": 3.749, "c": 33.659}, "sites": [["Ni", "3a", 0, 0, 0], ["Ni", "6c", 0, 0, 0.4245], ["Au", "3b", 0, 0, 0.5], ["Si", "6c", 0, 0, 0.0697], ["Si", "6c", 0, 0, 0.2142], ["Si", "6c", 0, 0, 0.3574]], "relaxed_in": "r²SCAN", "starting_structure": "a calculated one from the Materials Project", "slab": {"atoms": 80, "thickness_A": 12.9, "surface_cell": {"a": 7.5, "b": 11.43, "gamma": 99.4}}}, "values": {"surface_energy_J_per_m2": 1.63, "work_function_eV": 4.74, "tensile_surface_stress_averaged_over_directions_N_per_m": 0.0, "outer_atoms_move_out_from_slab_middle_A": {"Ni": -0.17}}, "ground_state": {"method": "r²SCAN", "program": "dft", "energy_above_hull_meV_per_atom": 0, "magnetic_order": "none"}, "notes_on_the_results": {"notes": ["Another cut of this face gives 1.61 J/m², as the mean of its two sides."]}, "run_times": {"this_property": ["The learned potential PET-OMat, first guess at the structure, which DFT may not use (10 atoms): 8 s on 4 vCPUs (AMD EPYC).", "The learned potential PET-OMat, screening and relaxations of candidate slabs, 4 runs (at most 112 atoms): from 37 s (1 face) to 6.3 min (15 faces) on 16 vCPUs (AMD EPYC), summing to 9.9 min.", "r²SCAN relaxation in a fixed cell, 5 runs (cell with vacuum, 5 steps): from 29 s (20 atoms, 60 k-points) to 1.8 min (40 atoms, 40 k-points) on 16 vCPUs (AMD EPYC), summing to 6.1 min.", "r²SCAN single point, 9 runs: from 28 s (10 atoms, 1,575 k-points) to 2.7 min (80 atoms, 40 k-points, cell with vacuum) on 16 vCPUs (AMD EPYC), summing to 10 min.", "Together these used 7.0 vCPU-hours.", "These runs were for 5 cuts of its faces together."]}}